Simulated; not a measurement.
{"formula": "Co3Si", "space_group": "Pnma", "property": "plasma frequency and Fermi velocity", "method": {"name": "r²SCAN", "program": "The DFT code and BoltzTraP2 26.3.1", "known_error": "In our tests on 28 metals, its plasma frequencies missed the measured ones by 13% in the median and were mostly too high, most of all in the magnets Fe and FeSn, at 1.7 and 2.6 times the measured."}, "notes": ["BoltzTraP2 interpolated the bands from 336 irreducible k-points. The sums over the Fermi surface are at 300 K, without spin–orbit coupling. The plasma frequency is Drude's, unscreened. All electrons are taken to have one mean free path λ, which isn't calculated. Correlations that make electrons heavier are left out.", "These are the figures of the magnetic order that is given, and can change much with that order.", "The remaining notes are on the crystal's structure and ground state.", "r²SCAN puts the magnetic metals Cr, Fe and Co too low in energy beside many of their compounds, so one that has been made can seem unstable, most of all where that element is among its competing phases.", "r²SCAN can give a metal moments that are too large, or that the real one lacks, and can choose the wrong order."], "caution": "The crystal's structure or ground state is in some doubt; see the notes after the results.", "structure": {"cell": {"a": 4.702, "b": 7.616, "c": 4.732}, "sites": [["Co", "4c", 0.0137, 0.25, 0.0507], ["Co", "8d", 0.2091, 0.5092, 0.2925], ["Si", "4c", 0.0324, 0.25, 0.5432]], "relaxed_in": "r²SCAN", "starting_structure": "a calculated one from the Alexandria database"}, "values": {"plasma_frequency_eV": 2.2, "rms_fermi_velocity_1e5_m_per_s": 1.82, "resistivity_times_mean_free_path_1e-16_ohm_m2": 19.9, "lowest_plasma_frequency_eV": 1.61, "highest_plasma_frequency_eV": 2.52, "resistivity_times_mean_free_path_along_best_axis_1e-16_ohm_m2": 15.6, "resistivity_times_mean_free_path_along_worst_axis_1e-16_ohm_m2": 36.5, "spin_polarisation_of_current_percent": 17}, "ground_state": {"method": "r²SCAN", "program": "dft", "energy_above_hull_meV_per_atom": 96, "magnetic_order": "ferrimagnetic"}, "notes_on_the_results": {"notes": ["The plasma frequency is 2.52 eV along a, 2.37 along c and 1.61 along b, with a root mean square of 2.20.", "The resistivity times λ is 15.6 × 10⁻¹⁶ Ω m² along a, 17.0 along c and 36.5 along b, with a harmonic mean of 19.9.", "The mean plasma frequency is 1.69 eV for the majority spin and 1.42 eV for the minority spin, which add in squares. In these sums the two spins have 0.21 and 0.38 states per eV and atom, with root-mean-square velocities of 2.33 and 1.46 × 10⁵ m/s. With one relaxation time, the current's spin polarisation is 17%, in favour of the majority spin.", "The remaining notes are on the crystal's structure and ground state.", "The crystal lies 96 meV per atom above another structure of this formula, one built by analogy with a form of Fe₃Si, in space group Fm-3m.", "In its magnetic order, a distortion shifts atoms by up to 0.02 Å, which is averaged out in the structure that is given."]}, "run_times": {"this_property": ["r²SCAN single point with band energies, 3 runs (16 atoms, 512 k-points, spin-polarised): from 38 s (bands at 320 k-points) to 76 s (bands at 336 k-points) on 16 vCPUs, summing to 3.0 min.", "BoltzTraP2, band interpolation and Boltzmann transport, 2 runs (16 atoms): 7 s (18 bands, 126 irreducible k-points) and 7 s (20 bands, 336 irreducible k-points) on 4 vCPUs (AMD EPYC).", "Together these used 49 vCPU-minutes."]}}